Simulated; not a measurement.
{"formula": "Rb6Si10O23", "space_group": "P-62m", "property": "Bader charges", "method": {"name": "r²SCAN, with Bader's analysis of the density", "program": "our DFT code", "known_error": "In our tests on over 100 crystals, our DFT code's and VASP's mean charges of an element differed by 0.01 e in the median, and by about 0.3 e at most, in perchlorates, where our DFT code's match a calculation with all the electrons."}, "notes": ["Sites are numbered by element in the order of the structure's list, and are given only where an element's atoms differ by 0.05 e or more.", "A Bader charge is not an oxidation state: in a salt it's usually smaller, and in an alloy it also counts how the atoms share the space.", "Our own script averages the atoms' charges, and gives any maximum of the density on a bond between two like atoms of a non-metal or metalloid to those atoms.", "The remaining notes are on the crystal's structure and ground state.", "A real form can lie above another if it is made at high pressure or temperature. DFT can also misrank two forms, as r²SCAN puts rutile above anatase, and hcp Co above bcc.", "The gap in r²SCAN is typically 20 to 30% too narrow, by our tests."], "structure": {"cell": {"a": 9.551, "c": 8.225}, "sites": [["Rb", "3f", 0.2387, 0, 0], ["Rb", "3g", 0.2525, 0, 0.5], ["Si", "4h", "1/3", "2/3", 0.1956], ["Si", "6i", 0.6037, 0, 0.3025], ["O", "2c", "1/3", "2/3", 0], ["O", "3g", 0.6166, 0, 0.5], ["O", "6i", 0.752, 0, 0.2219], ["O", "12l", 0.1502, 0.5706, 0.2603]], "relaxed_in": "r²SCAN", "starting_structure": "a calculated one from the Materials Project"}, "values": {"mean_charges_e": {"Rb": 0.9, "Si": 3.34, "O": -1.69}, "charges_of_unlike_sites_e": {"O1": -1.71, "O2": -1.71, "O3": -1.64, "O4": -1.7}, "mean_basin_volumes_Å3": {"Rb": 28.5, "Si": 2.8, "O": 19.0}}, "ground_state": {"method": "r²SCAN", "program": "our DFT code", "energy_above_hull_meV_per_atom": 19, "magnetic_order": "none"}, "notes_on_the_results": {"notes": ["The remaining notes are on the crystal's structure and ground state.", "Another structure of this formula, a measured one (COD 1528018) in space group Amm2, lies 19 meV per atom below the crystal."]}, "run_times": {"this_property": ["Our DFT code, r²SCAN single point with Bader charges (39 atoms, 80 k-points): 22 s on 16 vCPUs (AMD EPYC)."]}}